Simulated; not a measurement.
{"formula": "Hf2ZrIrAu2Al3", "space_group": "Amm2", "property": "plasma frequency and Fermi velocity", "method": {"name": "r²SCAN", "program": "The DFT code and BoltzTraP2 26.3.1", "known_error": "In our tests on 28 metals, its plasma frequencies missed the measured ones by 13% in the median and were mostly too high, most of all in the magnets Fe and FeSn, at 1.7 and 2.6 times the measured."}, "notes": ["BoltzTraP2 interpolated the bands from 225 irreducible k-points. The sums over the Fermi surface are at 300 K, without spin–orbit coupling. The plasma frequency is Drude's, unscreened. All electrons are taken to have one mean free path λ, which isn't calculated. Correlations that make electrons heavier are left out."], "values": {"plasma_frequency_eV": 2.81, "rms_fermi_velocity_1e5_m_per_s": 3.66, "resistivity_times_mean_free_path_1e-16_ohm_m2": 25.6, "lowest_plasma_frequency_eV": 2.07, "highest_plasma_frequency_eV": 3.85, "resistivity_times_mean_free_path_along_best_axis_1e-16_ohm_m2": 12.8, "resistivity_times_mean_free_path_along_worst_axis_1e-16_ohm_m2": 53.1}, "structure": {"cell": {"a": 4.111, "b": 11.684, "c": 6.7}, "sites": [["Hf", "4d", 0, 0.2039, 0], ["Zr", "2a", 0, 0, 0.3853], ["Ir", "2a", 0, 0, 0.8], ["Au", "4e", 0.5, 0.1686, 0.2952], ["Al", "2b", 0.5, 0, 0.0374], ["Al", "4e", 0.5, 0.1196, 0.6753]], "relaxed_in": "r²SCAN", "starting_structure": "a calculated one from the Open Quantum Materials Database"}, "ground_state": {"method": "r²SCAN", "program": "dft", "energy_above_hull_meV_per_atom": 0, "magnetic_order": "none"}, "notes_on_the_results": {"notes": ["The plasma frequency is 3.85 eV along a, 2.15 along b and 2.07 along c, with a root mean square of 2.81. On their own k-mesh, these sums have 0.40 states per eV and atom at the Fermi level.", "The resistivity times λ is 12.8 × 10⁻¹⁶ Ω m² along a, 49.9 along b and 53.1 along c, with a harmonic mean of 25.6."]}, "run_times": {"this_property": ["r²SCAN single point with band energies (9 atoms, 288 k-points, bands at 96 k-points): 35 s on 4 vCPUs (AMD EPYC).", "r²SCAN single point with band energies, 2 runs (9 atoms, 288 k-points): 21 s (bands at 225 k-points) and 24 s (bands at 320 k-points) on 16 vCPUs (AMD EPYC).", "BoltzTraP2, band interpolation and Boltzmann transport, 2 runs (9 atoms): 3 s (5 bands, 96 irreducible k-points) and 3 s (6 bands, 225 irreducible k-points) on 4 vCPUs (Intel Xeon).", "Together these used 15 vCPU-minutes."]}}